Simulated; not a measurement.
{"formula": "KCe3S6", "space_group": "P2_1/m", "property": "Bader charges", "method": {"name": "r²SCAN+rVV10, with Bader's analysis of the density", "program": "our DFT code", "known_error": "In our tests on over 100 crystals, our DFT code's and VASP's mean charges of an element differed by 0.01 e in the median, and by about 0.3 e at most, in perchlorates, where our DFT code's match a calculation with all the electrons."}, "notes": ["Sites are numbered by element in the order of the structure's list, and are given only where an element's atoms differ by 0.05 e or more.", "A Bader charge is not an oxidation state: in a salt it's usually smaller, and in an alloy it also counts how the atoms share the space.", "Our own script averages the atoms' charges, and gives any maximum of the density on a bond between two like atoms of a non-metal or metalloid to those atoms.", "Electrons between the atoms, as in an electride, count as an atom's unless the density has a maximum there.", "The remaining notes are on the crystal's structure and ground state.", "r²SCAN leaves the 4f electron of trivalent Ce at the Fermi level, which can make an insulator a metal. A partly filled 4f shell has several states in r²SCAN, and a calculation can end in one that is up to 0.1 eV per atom above the lowest.", "r²SCAN+rVV10 can give a metal moments that are too large, or that the real one lacks, and can choose the wrong order."], "structure": {"cell": {"a": 11.352, "b": 4.205, "c": 11.412, "beta": 107.18}, "sites": [["K", "2e", 0.0835, 0.25, 0.1919], ["Ce", "2e", 0.1611, 0.25, 0.5842], ["Ce", "2e", 0.4838, 0.25, 0.3263], ["Ce", "2e", 0.6895, 0.25, 0.0165], ["S", "2e", 0.1482, 0.25, 0.928], ["S", "2e", 0.3832, 0.25, 0.5257], ["S", "2e", 0.4604, 0.25, 0.0803], ["S", "2e", 0.6827, 0.25, 0.7696], ["S", "2e", 0.7242, 0.25, 0.2735], ["S", "2e", 0.9192, 0.25, 0.5829]], "relaxed_in": "r²SCAN+rVV10", "starting_structure": "a calculated one from the Alexandria database"}, "values": {"mean_charges_e": {"K": 0.83, "Ce": 1.96, "S": -1.12}, "charges_of_unlike_sites_e": {"S1": -1.15, "S2": -1.14, "S3": -1.0, "S4": -1.13, "S5": -1.14, "S6": -1.17}, "mean_basin_volumes_Å3": {"K": 21.7, "Ce": 18.9, "S": 30.3}}, "ground_state": {"method": "r²SCAN+rVV10", "program": "our DFT code", "energy_above_hull_meV_per_atom": 41, "magnetic_order": "ferrimagnetic", "kind_of_order_is_decided_in_this_method": false}, "run_times": {"this_property": ["Our DFT code, r²SCAN+rVV10 single point with Bader charges (20 atoms, 180 k-points, spin-polarised): 3.3 min on 16 vCPUs (AMD EPYC)."]}}